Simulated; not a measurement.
{"formula": "Au14InAl", "space_group": "Amm2", "property": "plasma frequency and Fermi velocity", "method": {"name": "r²SCAN", "program": "The DFT code and BoltzTraP2 26.3.1", "known_error": "In our tests on 28 metals, its plasma frequencies missed the measured ones by 13% in the median and were mostly too high, most of all in the magnets Fe and FeSn, at 1.7 and 2.6 times the measured."}, "notes": ["BoltzTraP2 interpolated the bands from 6480 irreducible k-points. The sums over the Fermi surface are at 300 K, without spin–orbit coupling. The plasma frequency is Drude's, unscreened. All electrons are taken to have one mean free path λ, which isn't calculated. Correlations that make electrons heavier are left out."], "caution": "The crystal's structure or ground state is in some doubt; see the notes after the results.", "values": {"plasma_frequency_eV": 6.39, "rms_fermi_velocity_1e5_m_per_s": 9.8, "resistivity_times_mean_free_path_1e-16_ohm_m2": 12.5, "lowest_plasma_frequency_eV": 6.13, "highest_plasma_frequency_eV": 6.77, "resistivity_times_mean_free_path_along_best_axis_1e-16_ohm_m2": 11.3, "resistivity_times_mean_free_path_along_worst_axis_1e-16_ohm_m2": 13.5}, "structure": {"cell": {"a": 8.659, "b": 7.469, "c": 8.727}, "sites": [["Au", "2a", 0, 0, 0], ["Au", "2a", 0, 0, 0.4882], ["Au", "4c", 0.2295, 0, 0.2466], ["Au", "4c", 0.2616, 0, 0.7187], ["Au", "4d", 0, 0.2324, 0.743], ["Au", "4e", 0.5, 0.213, 0.2129], ["Au", "8f", 0.2649, 0.2282, 0.979], ["In", "2b", 0.5, 0, 0.4846], ["Al", "2b", 0.5, 0, 0.9346]], "relaxed_in": "r²SCAN", "starting_structure": "a calculated one from the Alexandria database"}, "ground_state": {"method": "r²SCAN", "program": "dft", "energy_above_hull_meV_per_atom": 31, "magnetic_order": "none"}, "notes_on_the_results": {"notes": ["The plasma frequency is 6.77 eV along c, 6.24 along b and 6.13 along a, with a root mean square of 6.39. On their own k-mesh, these sums have 0.29 states per eV and atom at the Fermi level.", "The resistivity times λ is 11.3 × 10⁻¹⁶ Ω m² along c, 12.8 along b and 13.5 along a, with a harmonic mean of 12.5.", "The remaining notes are on the crystal's structure and ground state.", "The crystal's relaxation moved far from the starting structure.", "Started from a learned potential's guess instead, DFT relaxes the crystal into another form, with space group P4/mmm and 17.56 Å³ per atom, which is 5 meV per atom lower, and which the energy above the hull doesn't count."]}, "run_times": {"this_property": ["r²SCAN single point with band energies, 25 runs (16 atoms, 192 k-points): from 13 s (bands at 55 k-points) to 4.7 min (bands at 320 k-points) on 16 vCPUs, summing to 50 min.", "BoltzTraP2, band interpolation and Boltzmann transport, 5 runs (16 atoms): from 8 s (6 bands, 55 irreducible k-points) to 45 s (7 bands, 2,329 irreducible k-points) on 4 vCPUs (AMD EPYC), summing to 90 s.", "BoltzTraP2, band interpolation and Boltzmann transport (16 atoms, 7 bands, 6,480 irreducible k-points): 3.1 min on 32 vCPUs (AMD EPYC).", "Together these used 15 vCPU-hours."]}}